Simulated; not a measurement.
{"formula": "MgHgTe2", "space_group": "I-42d", "property": "point defect", "of": {"defect": "Hg on Mg's site"}, "method": {"name": "HSE06 supercell at one k-point, with the atoms held where r²SCAN+rVV10 left them after a search in PBEsol, and corrected for its size", "program": "VASP 6.6.1, with our DFT code for the band gap and the permittivities, and pydefect 0.10.1 for the correction"}, "notes": ["Charges from +2 to −2 were calculated, in a supercell of 48 atoms whose images lie 12.1 Å apart. There, at one mean-value k-point, away from Γ, VASP relaxed 14 defect structures with PBEsol, and then, with r²SCAN+rVV10, the best at each charge that the defect held. A relaxation stops, often at its first step in the second functional, once it is predicted to gain under 4 meV more in the first or 8 meV in the second, and that gain is counted. One that runs out of steps may have up to 50 meV left. The size correction (after Kumagai and Oba) uses a static permittivity of 12.3 to 13.8 by axis.", "An electron that might trap itself beside it wasn't sought. This Hg has no valence electron left to give once the defect's charge is 0, so at +2 the further holes are on the host's atoms. Only the nearest neighbours are listed, so longer bonds may be left out.", "The remaining notes are on the crystal's structure and ground state.", "The gap in r²SCAN+rVV10 is typically 20 to 30% too narrow, by our tests.", "With spin–orbit coupling a gap in r²SCAN+rVV10 is usually too narrow, so it needn't be nearer the real one than the gap without."], "caution": "Some of these results are doubtful; see the notes after them.", "structure": {"cell": {"a": 6.464, "c": 13.029}, "sites": [["Mg", "4a", 0, 0, 0], ["Hg", "4b", 0, 0, 0.5], ["Te", "8d", 0.2431, 0.25, 0.125]], "relaxed_in": "r²SCAN+rVV10", "starting_structure": "a calculated one from the Alexandria database"}, "values": {"host_band_gap_eV": 1.63, "stable_charges": [2, 0], "transition_levels": [{"charges": "+2/0", "above_valence_band_eV": 0.01, "below_conduction_band_eV": 1.62}]}, "ground_state": {"method": "r²SCAN+rVV10", "program": "our DFT code", "energy_above_hull_meV_per_atom": 15, "magnetic_order": "none"}, "notes_on_the_results": {"notes": ["VASP then ran HSE06 on three of the defect's structures and on the perfect cell, with the atoms held. Those are the states that were stable in r²SCAN or might become so, and the hybrid hasn't tested any other charge. The valence-band top is the perfect cell's highest level, moved by r²SCAN's step from its k-point to the true top, and the gap of 1.6 eV is HSE06's by our DFT code. These values leave out spin–orbit coupling, which narrows the ground state's gap by 0.24 eV.", "As the Fermi level rises through the gap, the defect's charge goes from +2 to 0. (+2/0) lies 0.01 eV above the valence-band top and 1.62 eV below the conduction-band bottom. It takes more than one electron at once (negative U), and there the charge +1 lies 0.17 eV higher. No negative state was found to be stable in the gap.", "Counting from the valence-band top, the study from r²SCAN+rVV10's energies, in the same gap, has no level in the gap.", "At a charge of 0, it has 4 Te at 2.84 Å, where Mg had 4 Te at 2.78 Å. At a charge of +2, it has 4 Te at 2.69 to 3.10 Å, where Mg had 4 Te at 2.78 Å, and lies 0.9 Å off the site, and 2 Te atoms have moved 0.8 to 0.9 Å off their sites, and two Te have formed a bond of 2.85 Å.", "That near the valence-band top, and at so high a charge, (+2/0) may not lie in the gap at all, given the error of the correction for the cell's size.", "Another form of this crystal is 3 meV per atom lower, so this one may be unstable to a distortion that this supercell can't hold."], "on_the_method": {"known_error": "This sort of defect wasn't checked systematically, but donors' levels deeper than 0.1 eV were 0.3 eV from measured ones on average, and anion vacancies' 0.5 eV."}}, "run_times": {"this_property": ["Our DFT code, r²SCAN single point, 2 runs (8 atoms): 9 s (32 k-points) and 13 s (147 k-points) on 4 vCPUs (AMD EPYC).", "Our DFT code, r²SCAN single point with band energies, 3 runs (8 atoms): from 9 s (32 k-points, bands at 3 k-points) to 14 s (75 k-points, bands at 4 k-points) on 4 vCPUs (AMD EPYC), summing to 36 s.", "Our DFT code, HSE06 single point (8 atoms, 75 k-points): 50 s on 16 vCPUs (AMD EPYC).", "Our DFT code, r²SCAN DFPT Γ-point phonons, permittivity and Born charges with their ground state (8 atoms, 75 k-points, further k-points of its own for the field's response): 32 s on 16 vCPUs (AMD EPYC).", "pydefect, finite-size charge corrections, 17 runs: 1 to 3 s each on 4 vCPUs (AMD EPYC), summing to 40 s.", "Its runs, timed or not, include those on the perfect crystal, and the semilocal search for the defect's structures."]}}